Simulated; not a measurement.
{"formula": "Ca2Zn3InAl4", "space_group": "P-4m2", "property": "electric field gradients and quadrupole couplings", "method": {"name": "r²SCAN", "program": "dft", "known_error": "In our tests on 74 crystals, 83 quadrupole couplings of various elements lay typically 10% from the measured ones, and within 25% four times in five, though small ones can be far off."}, "notes": ["The gradients are for atoms at rest. Vzz is the tensor's principal value of largest size. A coupling is the size of eQVzz/h, for the isotope's tabulated quadrupole moment Q (Stone, IAEA, INDC(NDS)-0833, 2021). A site's number counts its element's sites in the structure's order.", "Spin–orbit coupling is left out, which can move the gradients at and beside In. In our tests it moved some heavy elements' by next to nothing, and Bi's in Bi₂Se₃ by over half."], "caution": "Some of these results are doubtful; see the notes after them.", "structure": {"cell": {"a": 4.2, "c": 11.469}, "sites": [["Ca", "2g", 0, 0.5, 0.2615], ["Zn", "1a", 0, 0, 0], ["Zn", "2g", 0, 0.5, 0.6346], ["In", "1b", 0.5, 0.5, 0], ["Al", "1c", 0.5, 0.5, 0.5], ["Al", "1d", 0, 0, 0.5], ["Al", "2g", 0, 0.5, 0.8508]], "relaxed_in": "r²SCAN", "starting_structure": "a calculated one from the Alexandria database"}, "values": {"sites": {"Ca": {"Vzz_1e21_V_per_m2": 1.29, "asymmetry": 0.21, "isotope": "43Ca", "quadrupole_coupling_size_MHz": 1.27, "highest_NQR_line_MHz": 0.272}, "Zn1": {"Vzz_1e21_V_per_m2": -2.78, "asymmetry": 0.0, "isotope": "67Zn", "quadrupole_coupling_size_MHz": 8.21, "highest_NQR_line_MHz": 2.46}, "Zn2": {"Vzz_1e21_V_per_m2": -2.89, "asymmetry": 0.03, "isotope": "67Zn", "quadrupole_coupling_size_MHz": 8.53, "highest_NQR_line_MHz": 2.56}, "In": {"Vzz_1e21_V_per_m2": -6.91, "asymmetry": 0.0, "isotope": "115In", "quadrupole_coupling_size_MHz": 129, "highest_NQR_line_MHz": 21.5}, "Al1": {"Vzz_1e21_V_per_m2": -1.32, "asymmetry": 0.0, "Vzz_axis": "along c", "isotope": "27Al", "quadrupole_coupling_size_MHz": 4.68, "highest_NQR_line_MHz": 1.4}, "Al2": {"Vzz_1e21_V_per_m2": -1.42, "asymmetry": 0.0, "Vzz_axis": "along c", "isotope": "27Al", "quadrupole_coupling_size_MHz": 5.04, "highest_NQR_line_MHz": 1.51}, "Al3": {"Vzz_1e21_V_per_m2": -1.95, "asymmetry": 0.14, "Vzz_axis": "along c (towards a neighbouring Zn)", "isotope": "27Al", "quadrupole_coupling_size_MHz": 6.92, "highest_NQR_line_MHz": 2.07}}}, "ground_state": {"method": "r²SCAN", "program": "dft", "energy_above_hull_meV_per_atom": 46, "magnetic_order": "none"}, "notes_on_the_results": {"notes": ["By Löwdin's projections, Al1's p orbital along the axis of Vzz holds 1.07 electrons, and the two across it 0.82 each on average; Al2's p orbital along the axis of Vzz holds 1.08 electrons, and the two across it 0.82 each on average; Al3's p orbital along the axis of Vzz holds 1.01 electrons, and the two across it 0.87 each on average. These counts move charge from anions to cations, so they compare only between sites with like neighbours, and to about 0.03 electron. In our tests such counts followed large changes of a gradient, but not always those of about 10%.", "At Ca, Zn1, Zn2 and In, a coarser mesh of k-points may change the gradient by up to a quarter, or by 0.04 × 10²¹ V/m² where it is small."]}, "run_times": {"this_property": ["r²SCAN single point with electric field gradients, 2 runs (10 atoms): 12 s (968 k-points) and 23 s (1,960 k-points) on 16 vCPUs (AMD EPYC).", "r²SCAN single point (10 atoms, 432 k-points): 25 s on 4 vCPUs (AMD EPYC).", "Together these used 11 vCPU-minutes."]}}